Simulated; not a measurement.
{"formula": "TaOBr2Cl", "space_group": "C2/m", "property": "lattice thermal conductivity", "of": {"temperature_K": 600}, "method": {"name": "the phonons' Boltzmann equation with three-phonon, four-phonon and isotope scattering, and wave-like tunnelling between branches, on forces from r²SCAN+rVV10", "program": "The DFT code, phono3py 4.13 and FourPhonon 1.3, with our own scripts for the force constants", "known_error": "In our test of r²SCAN+rVV10 near 300 K on 14 crystals of layers or chains, and none of molecules, it was typically a factor of 1.4 from the measured value, and mostly too high."}, "notes": ["Br and Cl are ordered here on sites with like surroundings, over which a real sample may mix them at random. The conductivity is the ordered model's. Scattering by disorder is left out, so the disordered alloy's may be several times lower, above all where it mixes unlike masses.", "The conductivity is a mean over directions, for the perfect lattice as it is at 0 K, whether or not that survives to this temperature.", "The force constants were fitted to the forces in 142 randomly displaced supercells, with Born charges found by perturbation theory with r²SCAN.", "The strongest bonds set the cubic forces' share, which says little of a loosely held atom.", "The carriers' medians are weighted by the heat that each mode carries, and that of the free path needn't be the product of the other two. These medians follow whichever modes still carry the heat, so more scattering can raise them.", "Branches are counted from the lowest at each wavevector.", "The phonons' mesh has 850 wavevectors, and a listed mode's share of the heat is that of all its equivalent wavevectors together. The modes nearest Γ also stand for the longer waves that the mesh misses, so their shares, and those of the lowest frequencies, depend on the mesh. The four-phonon rates are sampled at random, so the lifetime and share of a mode that is scattered mostly that way can be far off.", "Tunnelling between branches is in the conductivity, and is left out of the shares of the heat and of the medians.", "An element's sites are numbered in the order in which the structure lists them.", "Wavevectors q are in the reciprocal axes of the conventional cell.", "The values leave out spin–orbit coupling.", "The remaining notes are on the crystal's structure and ground state.", "The gap of a halide in r²SCAN+rVV10 is typically 25 to 35% too narrow, by our tests."], "caution": "Some of these results are doubtful; see the notes after them.", "values": {"conductivity_W_per_m_K": 1.5, "conductivity_by_axis_W_per_m_K": {"a": null, "b": 3.7, "c": null}, "principal_conductivities_W_per_m_K": [null, null, 3.7], "isotopically_pure_conductivity_W_per_m_K": 1.5, "conductivity_in_100_nm_grains_W_per_m_K": 1.4, "frequency_below_which_heat_is_carried_in_100_nm_grains_cm-1": {"50%": 148, "90%": 741}, "percent_of_heat_by_the_lowest_three_branches_in_100_nm_grains": 20, "lattice_thermal_diffusivity_mm2_per_s": 0.9, "isochoric_heat_capacity_MJ_per_m3_K": 1.62, "heat_carriers": {"median_free_path_nm": 3.1, "median_speed_km_per_s": 4.5, "median_lifetime_ps": 0.74, "percent_of_heat_capacity_that_carries_half_the_heat": 5.3}, "frequency_below_which_heat_is_carried_cm-1": {"50%": 132, "90%": 729}, "percent_of_heat_by_frequency_cm-1": {"0 to 100": 46, "100 to 200": 17, "200 to 300": 6, "300 to 400": 2, "400 to 500": 0, "500 to 600": 8, "600 to 700": 9, "700 to 800": 8, "over 800": 3}, "percent_of_heat_by_branch": {"1": 8, "2": 8, "3": 7, "4": 9, "5": 5, "6": 0, "7 to 30": 62}, "modes_that_carry_the_most_heat": [{"branch": 3, "at": "q = (1/5, 1/17, −1/5)", "equivalent_wavevectors": 4, "frequency_cm-1": 35, "speed_km_per_s": 5.7, "lifetime_ps": 3.7, "percent_of_heat": 1.3}, {"branch": 2, "at": "q = (0, 1/17, 0)", "equivalent_wavevectors": 2, "frequency_cm-1": 10, "speed_km_per_s": 2.0, "lifetime_ps": 60, "percent_of_heat": 1.3}, {"branch": 3, "at": "q = (1/5, 1/17, 0)", "equivalent_wavevectors": 4, "frequency_cm-1": 35, "speed_km_per_s": 5.8, "lifetime_ps": 3.2, "percent_of_heat": 1.1}, {"branch": 4, "at": "q = (0, 1/17, 1/5)", "equivalent_wavevectors": 4, "frequency_cm-1": 36, "speed_km_per_s": 5.6, "lifetime_ps": 2.7, "percent_of_heat": 0.9}, {"branch": 30, "at": "q = (1/5, 1/17, 0)", "equivalent_wavevectors": 4, "frequency_cm-1": 664, "speed_km_per_s": 42, "lifetime_ps": 0.08, "percent_of_heat": 0.9}, {"branch": 3, "at": "q = (2/5, 1/17, −1/5)", "equivalent_wavevectors": 4, "frequency_cm-1": 37, "speed_km_per_s": 5.4, "lifetime_ps": 2.8, "percent_of_heat": 0.7}, {"branch": 4, "at": "q = (1/5, 1/17, 1/5)", "equivalent_wavevectors": 4, "frequency_cm-1": 38, "speed_km_per_s": 5.3, "lifetime_ps": 2.6, "percent_of_heat": 0.7}, {"branch": 3, "at": "q = (0, 1/17, 0)", "equivalent_wavevectors": 2, "frequency_cm-1": 34, "speed_km_per_s": 5.9, "lifetime_ps": 3.1, "percent_of_heat": 0.6}], "heat_capacity_weighted_anharmonic_linewidth_percent_of_frequency": 7.2, "that_linewidth_without_four_phonon_scattering_percent": 3.7, "cubic_forces_at_classical_thermal_displacements_percent_of_harmonic": 24, "four_phonon_percent_of_heat_carrying_phonons_scattering": 25, "tunnelling_percent_of_conductivity": 11}, "structure": {"cell": {"a": 12.992, "b": 3.805, "c": 11.246, "beta": 117.29}, "sites": [["Ta", "4i", 0.1217, 0, 0.1972], ["O", "4i", 0.3916, 0, 0.8225], ["Br", "4i", 0.1106, 0, 0.9515], ["Br", "4i", 0.0993, 0, 0.4001], ["Cl", "4i", 0.3186, 0, 0.2861]], "relaxed_in": "r²SCAN+rVV10", "starting_structure": "a calculated one from the Open Quantum Materials Database"}, "ground_state": {"method": "r²SCAN+rVV10", "program": "dft", "energy_above_hull_meV_per_atom": 2, "magnetic_order": "none"}, "notes_on_the_results": {"notes": ["The direction of the lowest principal value lies 11° from c.", "The lowest value by direction isn't settled, since much of it is tunnelling between modes, which this method overestimates across weakly bound layers or chains. So only the highest counts as a value. The middle principal value, 0.39, may be too high, since 29% of it is tunnelling between modes, which this method overestimates across weakly bound chains or molecules.", "The conductivity would be 43% higher without four-phonon scattering, and 12% lower in the relaxation-time approximation.", "Our own correction for the longest sound waves, which phono3py's mesh samples poorly, gives 5% of the conductivity.", "The grains' walls are taken to scatter every phonon. The conductivity in grains includes 0.16 W/(m K) of tunnelling, which was calculated again with the walls' scattering added to the modes' widths.", "Tunnelling isn't calculated again for the mean values without four-phonon scattering and with one isotope of each element, but is held at 0.16 W/(m K).", "By the fitted force constants, the lowest optical mode at Γ is 36 cm⁻¹, moving the atoms mostly along a, with 54% of its kinetic energy on Ta and 33% on Br (27% on Br2); and the lowest mode of the waves that double the cell, at q = (0, 0, 1/2), is 11 cm⁻¹, moving the atoms mostly along a, with 50% of its kinetic energy on Ta and 37% on Br (22% on Br1 and 15% on Br2). Under 40 cm⁻¹ the fit can be off by tens of cm⁻¹, and can hide a weak instability. A mode can be low because its atoms are heavy, so these shares needn't show which atom is held most loosely.", "At 600 K its phonons are strongly damped. Heat then also shifts their frequencies, which is left out, and can change the value by a third or more.", "A separate calculation of its harmonic spectrum, by frozen waves, found no imaginary mode at its own wavevectors."]}, "run_times": {"this_property": ["Drawing of randomly displaced supercells: 1 s on 4 vCPUs (Intel Xeon).", "r²SCAN+rVV10 single point, 90 runs: from 5 s (50 atoms, 4 k-points) to 39 s (50 atoms, 8 k-points) on 16 vCPUs, summing to 18 min.", "r²SCAN+rVV10 single point, 56 runs: from 17 s (40 atoms, 4 k-points) to 37 s (30 atoms, 2×2×2 k-mesh) on 4 vCPUs (Intel Xeon), summing to 22 min.", "r²SCAN DFPT permittivity and Born charges with their ground state (10 atoms, 80 k-points, further k-points of its own for the field's response): 24 s on 16 vCPUs (Intel Xeon).", "phono3py and FourPhonon, phonon Boltzmann transport with three-phonon scattering and randomly sampled four-phonon processes, after a fit of force constants to given forces (10 atoms, 850 three-phonon q-points): 6.3 min on 16 vCPUs (AMD EPYC).", "Together these used 8.1 vCPU-hours."]}}